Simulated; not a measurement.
{"title": "Diffusion of Ge through HfC, by Hf vacancies", "series": ["Ge in conducting carbides, on a metal's site", "Guests in HfC, on the Hf site"], "method": "Plane-wave PAW DFT in our DFT code, in a neutral periodic cell of the ideal crystal, of fixed size, at 0 K, with no zero-point energy or spin–orbit coupling. The learned potentials PET-MAD-S 1.6 and PET-OMat-S 1.0 proposed starting structures, and give none of the values. r²SCAN relaxed them with quicker settings: a 2×2×2 k-mesh, a smearing of 0.2 eV, coarser grids, larger cores for a host's late metals, and plane waves that fade out around 390 eV. r²SCAN's energies are single points at those structures, on a 5×5×5 mesh (interpolated from a coarser one) with that cutoff at 390 eV and a search for lower electronic and magnetic states, and are extrapolated from a smearing of 0.1 eV to none. PBEsol, RPBE and optB86b-vdW gave single points on the coarse mesh, with spin only where r²SCAN has moments and with those structures stretched to each one's own lattice, and take r²SCAN's correction for the mesh.", "search": "As the barrier was high, each potential led a search of its own. In the one that is kept, the potential found 58 forms and tried 215 paths between them. Over both, r²SCAN made 87 relaxations, screened the saddles that could matter by single points, and made 66 climbing-image elastic bands, from bent starts. No saddle's vibrations were calculated. The search allows one vacancy, within 6.0 Å of the guest, and at most one host atom on a wrong site, so it leaves out clusters of vacancies. This is diffusion through the perfect lattice, while in a real film grain boundaries are often much faster.", "definitions": "The migration barrier is the highest saddle of the lowest path found on which the guest can travel without end, over the defect's lowest form. The pair has to travel as a whole, so the vacancy must also get round the guest, or leave it and come back. A binding energy is positive where the two attract. The activation energies are the highest saddle over the lone guest on its site, with and without the cost of making the vacancy, and hold at low temperature while few guests are paired. But where a vacancy costs less than the binding energy, most guests on these sites are paired in equilibrium, so the one with equilibrium vacancies counts from the pair, and equals the migration barrier. Clusters aren't allowed for. A guest that prefers another sort of site has to pay that difference too. A removed host atom goes to a reservoir at either of two limits. Each is where the host meets that pure element (hexagonal close-packed Hf; diamond) or, if that comes first, where the other element's vacancies cost nothing. Each method has its own limits, which are named as in r²SCAN. These are outer bounds, which ignore antisites, the host's other compounds and any that the guest would form. A relaxation volume is by how much the defect would swell a free crystal, and directions are on the conventional cell's three axes.", "known_errors": "That misses our mark for the values. The other functionals erred alike. The cell's size and the search's limits explain a part. The rest, which wasn't tested, is probably that real samples are off stoichiometry, and diffuse by clusters of defects or along boundaries. So diffusion in a real film may be many decades faster. The barrier wasn't checked apart from the other terms. In tests, a final mesh 1.6 times as dense moved 9 barriers by 0.01 eV on average (0.4% of their size, and 0.03 eV at most), and 21 vacancies' formation energies by 0.03 eV on average (1.4% of their size, and 0.13 eV at most). Cells of twice the size moved 14 barriers by 0.09 eV on average (3.0% of their size, and 0.39 eV at most), and 12 vacancies' formation energies by 0.07 eV on average (2.3% of their size, and 0.29 eV at most). VASP in our DFT code's place moved 7 barriers by 0.01 eV on average (0.3% of their size, and 0.02 eV at most), and 4 vacancies' formation energies by 0.01 eV on average (0.3% of their size, and 0.02 eV at most). The search can miss a lower path or form. Of 53 routes that a test searched again, twice as hard and with other potentials, 4 ended with a saddle or a resting form over 0.1 eV lower, and 2 with one that much higher, by up to 23% of the barrier. Binding energies are less sure in proportion. The denser mesh moved 7 of them by 0.03 eV on average (9% of their size, and 0.06 eV at most), and the larger cells moved 10 by 0.04 eV (10%, and 0.14 eV at most).", "host": {"name": "HfC", "structure": "rock salt", "space_group": "Fm-3m (225)", "r²SCAN lattice constants, Å": [4.641, 4.641, 4.641], "r²SCAN bulk modulus, GPa": 245, "supercell": "128 sites, at least 13.13 Å from their images", "formation energy, eV per atom": {"r²SCAN": -1.14, "PBEsol": -1.0, "RPBE": -0.97, "optB86b-vdW": -1.05}, "r²SCAN mean Bader charges, e": {"Hf": 2.07, "C": -2.07}, "r²SCAN chemical potentials, in eV from the pure elements'": {"Hf-rich (where C vacancies cost nothing)": {"Hf": -0.84, "C": -1.44}, "C-rich": {"Hf": -2.28, "C": 0.0}}}, "values": {"migration barrier, eV": {"r²SCAN": 5.09, "PBEsol": 5.74, "RPBE": 5.17, "optB86b-vdW": 5.26}, "vacancy's formation energy, eV": {"against pure Hf": {"r²SCAN": 9.13, "PBEsol": 9.01, "RPBE": 8.19, "optB86b-vdW": 9.04}, "Hf-rich (where C vacancies cost nothing)": {"r²SCAN": 8.29, "RPBE": 7.36, "optB86b-vdW": 8.36}, "C-rich": {"r²SCAN": 6.85, "RPBE": 6.24, "optB86b-vdW": 6.94}}, "activation energy with equilibrium vacancies, eV": {"Hf-rich (where C vacancies cost nothing)": {"r²SCAN": 11.32, "PBEsol": 11.24, "RPBE": 10.33, "optB86b-vdW": 11.37}, "C-rich": {"r²SCAN": 9.87, "PBEsol": 10.02, "RPBE": 9.21, "optB86b-vdW": 9.95}}, "the lone vacancy": "It rebuilds itself, which gains 0.72 eV in r²SCAN with the quicker settings. Empty or shared sites: Hf, C. An atom of C lies off the sites, 1.35 Å from an atom of C.", "binding energy of the lowest pair, eV": {"r²SCAN": 2.06}, "activation energy at a fixed concentration of vacancies, eV": {"r²SCAN": 3.02, "RPBE": 2.97, "optB86b-vdW": 3.0}, "the path's highest hop that moves the guest": {"in which": "the guest moves 1.19 Å", "its top over the lowest pair, eV": {"r²SCAN": 1.83, "PBEsol": 2.49, "RPBE": 2.04, "optB86b-vdW": 2.04}}, "directions": "That barrier is for travel in all three dimensions."}, "rates": {"about": "Each is log₁₀ of a rate in s⁻¹, as ν exp(−E/kT) with that functional's energy. ν is 3 THz, the frequency in a sine-shaped well of the limiting hop's r²SCAN height, length and mass. That leaves out the entropy and the number of equivalent hops, which can add two or more decades, and an error of 0.1 eV is 0.75 decades at 400 °C.", "one pair's passages over the highest saddle": {"100 °C": {"r²SCAN": -56.2, "PBEsol": -65.0, "RPBE": -57.3, "optB86b-vdW": -58.5}, "400 °C": {"r²SCAN": -25.6, "PBEsol": -30.5, "RPBE": -26.2, "optB86b-vdW": -26.9}, "800 °C": {"r²SCAN": -11.4, "PBEsol": -14.5, "RPBE": -11.8, "optB86b-vdW": -12.2}}}, "the lowest form, in r²SCAN": {"form": "The guest is on a site of Hf, 0.25 Å from its centre. Empty or shared sites: C (2.5 Å from the guest), C (2.5 Å from the guest), Hf (3.5 Å from the guest). An atom of C (4.1 Å from the guest) lies off the sites, 1.48 Å from an atom of C. An atom of C (4.1 Å from the guest) lies off the sites, 1.48 Å from an atom of C.", "guest's nearest atoms' distances, Å": {"C": [2.12, 2.12, 2.48]}, "guest's Bader charge, e": 0.72, "guest's Bader volume, Å³": 17.2, "guest's moment, μB": 0.0, "relaxation volume, Å³": -4.4}, "the highest saddle, in r²SCAN": {"on a hop in which": "an atom of Hf moves 3.41 Å", "guest's nearest atoms' distances, Å": {"C": [1.92, 1.96, 1.98, 2.0]}, "guest's Bader charge, e": 1.34, "guest's Bader volume, Å³": 9.6, "guest's moment, μB": 0.0, "relaxation volume, Å³": 3.0, "atoms around the guest (x y z from it, Å)": "C 1.22 -1.21 0.84; C -1.84 -0.51 0.48; C 0.39 1.89 0.43; C 0.38 -0.42 -1.92; C 0.50 -2.53 0.55; C 2.58 -0.58 0.48; Hf -1.96 1.90 0.49; Hf -1.96 -0.46 -1.93; Hf 0.40 1.93 -1.97; Hf -0.48 -1.55 2.49; C -1.93 1.87 -1.90; Hf 2.70 1.89 0.44; Hf 2.72 -0.46 -1.94; Hf 0.40 -2.77 -1.92; Hf 0.37 1.98 2.76; Hf -2.01 -2.82 0.36"}, "path": {"about": "Energies here are r²SCAN's with the quicker settings, over form A, which is the lowest with the final ones. These hops can be repeated without end, and each round advances the guest by 1.64 Å along [0 1 1] on average.", "forms": {"A": {"energy, eV": 0.0, "form": "The guest is on a site of Hf, 0.25 Å from its centre. Empty or shared sites: C (2.5 Å from the guest), C (2.5 Å from the guest), Hf (3.5 Å from the guest). An atom of C (4.1 Å from the guest) lies off the sites, 1.48 Å from an atom of C. An atom of C (4.1 Å from the guest) lies off the sites, 1.48 Å from an atom of C."}, "B": {"energy, eV": 0.18, "form": "The guest is on a site of Hf, 0.28 Å from its centre. Empty or shared sites: C (2.5 Å from the guest), C (2.5 Å from the guest), Hf (3.5 Å from the guest). An atom of C (4.1 Å from the guest) lies off the sites, 1.48 Å from an atom of C. An atom of C (4.1 Å from the guest) lies off the sites, 1.4 Å from an atom of C."}, "C": {"energy, eV": 0.26, "form": "The guest is on a site of Hf, 0.35 Å from its centre. Empty or shared sites: C (2.4 Å from the guest), Hf (3.6 Å from the guest). An atom of C (3.2 Å from the guest) lies off the sites, 1.33 Å from an atom of C."}, "D": {"energy, eV": 1.09, "form": "The guest is on a site of Hf, 0.64 Å from its centre. Empty or shared sites: C (2.7 Å from the guest), Hf (3.8 Å from the guest). An atom of C (1.9 Å from the guest) lies off the sites, 1.29 Å from an atom of C."}, "E": {"energy, eV": 1.25, "form": "The guest is on a site of Hf, 0.66 Å from its centre. Empty or shared sites: C (2.7 Å from the guest), Hf (3.3 Å from the guest). An atom of C (1.9 Å from the guest) lies off the sites, 1.62 Å from an atom of C."}, "F": {"energy, eV": 1.59, "form": "The guest lies off the sites, 1.11 Å from the nearest. Empty or shared sites: Hf (1.1 Å from the guest), C (1.6 Å from the guest), Hf (2.2 Å from the guest). An atom of C (2.0 Å from the guest) lies off the sites, 1.48 Å from an atom of C."}, "G": {"energy, eV": 1.24, "form": "The guest lies off the sites, 0.96 Å from the nearest. Empty or shared sites: Hf (1.0 Å from the guest), C (1.7 Å from the guest), Hf (2.3 Å from the guest). An atom of C (2.0 Å from the guest) lies off the sites, 1.48 Å from an atom of C."}, "H": {"energy, eV": 0.94, "form": "The guest lies off the sites, 0.93 Å from the nearest. Empty or shared sites: Hf (0.9 Å from the guest), C (1.7 Å from the guest), Hf (2.4 Å from the guest). An atom of C (3.6 Å from the guest) lies off the sites, 1.35 Å from an atom of C."}, "I": {"energy, eV": 0.81, "form": "The guest is on a site of Hf, 0.33 Å from its centre. Empty or shared sites: C (2.5 Å from the guest), Hf (3.2 Å from the guest). An atom of C (4.4 Å from the guest) lies off the sites, 1.35 Å from an atom of C."}, "J": {"energy, eV": 1.0, "form": "The guest is on a site of Hf, 0.33 Å from its centre. Empty or shared sites: C (2.5 Å from the guest), Hf (3.2 Å from the guest). An atom of C (4.2 Å from the guest) lies off the sites, 1.52 Å from an atom of C."}, "K": {"energy, eV": 0.85, "form": "The guest is on a site of Hf, 0.35 Å from its centre. Empty or shared sites: C (2.5 Å from the guest), Hf (3.2 Å from the guest). An atom of C (3.9 Å from the guest) lies off the sites, 1.35 Å from an atom of C."}, "L": {"energy, eV": 0.73, "form": "The guest is on a site of Hf, 0.25 Å from its centre. Empty or shared sites: C (2.4 Å from the guest), Hf (3.5 Å from the guest). An atom of C (3.6 Å from the guest) lies off the sites, 1.48 Å from an atom of C."}}, "hops": [{"from": "A", "to": "B", "in which": "an atom of C moves 0.86 Å", "top, eV": 0.41}, {"from": "B", "to": "C", "in which": "an atom of C moves 1.92 Å and an atom of C moves 1.53 Å", "top, eV": 1.4}, {"from": "C", "to": "D", "in which": "an atom of C moves 1.57 Å", "top, eV": 1.86}, {"from": "D", "to": "E", "in which": "an atom of Hf moves 3.41 Å", "top, eV": 5.07}, {"from": "E", "to": "F", "in which": "the guest moves 1.19 Å", "top, eV": 1.86}, {"from": "F", "to": "G", "in which": "an atom of C moves 1.07 Å", "top, eV": 1.78}, {"from": "G", "to": "H", "in which": "the guest moves 1.41 Å", "top, eV": 1.37}, {"from": "H", "to": "I", "in which": "the guest moves 0.91 Å", "top, eV": 0.96}, {"from": "I", "to": "J", "in which": "an atom of C moves 0.73 Å", "top, eV": 1.23}, {"from": "J", "to": "K", "in which": "an atom of C moves 0.72 Å", "top, eV": 1.22}, {"from": "K", "to": "L", "in which": "an atom of C moves 0.77 Å", "top, eV": 1.19}, {"from": "L", "to": "C", "in which": "an atom of C moves 0.69 Å", "top, eV": 0.85}, {"from": "C", "to": "B", "in which": "an atom of C moves 1.92 Å and an atom of C moves 1.53 Å", "top, eV": 1.4}, {"from": "B", "to": "A", "in which": "an atom of C moves 0.86 Å", "top, eV": 0.41}]}, "run_times": ["r²SCAN relaxation of the perfect supercell, in our DFT code (128 atoms): 133 s on 16 vCPUs (AMD EPYC).", "r²SCAN single points at the full cutoff, on the fine mesh with a search for lower electronic states, and on the coarse mesh, in our DFT code, 2 runs (127 to 128 atoms): 669 to 695 s each on 32 vCPUs (AMD EPYC).", "single points in PBEsol, RPBE, optB86b-vdW, in our DFT code, 2 runs (127 to 128 atoms): 291 to 339 s each on 8 vCPUs (AMD EPYC, Intel Xeon).", "relaxations of a reference crystal or molecule in each functional, in our DFT code, 8 runs (2 to 8 atoms): 4 to 20 s each on 8 vCPUs (AMD EPYC).", "a search for forms and paths with the learned potential PET-OMat-S 1.0, which only proposes structures (127 atoms): 3,151 s on 8 vCPUs (AMD EPYC).", "a stretch of the search for the lowest path, which is many r²SCAN relaxations and elastic bands, in our DFT code, 2 runs (127 atoms): 986 to 1,221 s each on one H100.", "a search for forms and paths with the learned potential PET-MAD-S 1.6, which only proposes structures (127 atoms): 3,138 s on 8 vCPUs (Intel Xeon).", "r²SCAN single points at the full cutoff, on the fine mesh with a search for lower electronic states, and on the coarse mesh, in our DFT code, 5 runs (127 to 128 atoms): 40 to 48 s each on one H100.", "single points in PBEsol, RPBE, optB86b-vdW, in our DFT code, 2 runs (127 to 128 atoms): 15 to 26 s each on one H100.", "a search for single sites' forms with the learned potential PET-OMat-S 1.0, which only proposes structures, 2 runs (127 to 128 atoms): 77 to 692 s each on 4 vCPUs (AMD EPYC).", "r²SCAN relaxations of one site, in our DFT code, 2 runs (127 to 128 atoms): 189 to 1,408 s each on 8 vCPUs (AMD EPYC, AMD EPYC 9755)."]}